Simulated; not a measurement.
{"formula": "Sr(BF4)Br", "space_group": "Pmn2_1", "property": "orbital make-up of the electronic states", "method": {"name": "r²SCAN, with Löwdin's projections of the states", "program": "our DFT code", "known_error": "In our tests on 61 crystals, our DFT code and VASP agreed within 0.05 eV on a centre and 1 point on a share nine times in ten, but another choice of orbitals often changes a share by 10 to 60% of itself, and typically moves a centre by 0.1 eV, or by 0.3 for an early metal's d and 0.7 for a metal's p."}, "notes": ["Our DFT code projects the states on free atoms' orbitals, made orthogonal by Löwdin's method, and our own script averages over energy, so counts and shares are approximate.", "A shell's centre is the mean energy of the middle 80% of its filled states, over all its element's atoms, and its marks are the means around their 10% and 90% points. Its count includes its share of the bonds, so a formally empty shell has one too.", "What a shell has below the lowest energy that is counted, as in the 2s bands of N, O and F, is left out, so its count can be short.", "Energies are from the valence-band top, and states are counted down to −12 eV. A shell may have gaps between its marks, so its centre is a mean and needn't be a level. Weight in a distant band can pull a mark far out, and the centre too.", "The shares of the highest filled and the lowest empty state are means over any states that are degenerate with them. Those within 0.3 eV can differ, since a flatter band nearby can outweigh that state.", "The empty d shell of Sr is projected on for the shares, and not for the counts.", "The d shell of Sr is wide enough to take in part of the neighbours' states, so its weight in the filled states can be too high.", "These states are calculated without spin–orbit coupling, which would split Br 4p.", "The remaining notes are on the crystal's structure and ground state.", "The gap of a halide in r²SCAN is typically 25 to 35% too narrow, by our tests."], "caution": "Some of these results are doubtful; see the notes after them.", "structure": {"cell": {"a": 5.248, "b": 9.154, "c": 4.51}, "sites": [["Sr", "2a", 0, 0.212, 0], ["B", "2a", 0, 0.626, -0.0702], ["Br", "2a", 0, 0.9691, 0.5042], ["F", "2a", 0, 0.4829, 0.0365], ["F", "2a", 0, 0.6284, 0.6218], ["F", "4b", 0.222, 0.6985, 0.0305]], "relaxed_in": "r²SCAN", "starting_structure": "a calculated one, made by putting other elements into a structure from the Materials Project or the Crystallography Open Database and relaxing it with the learned potential PET-OMat"}, "values": {"filled_shells": {"B 2p": {"electrons_per_atom": 0.8, "centre_eV": -7.89, "lower_mark_eV": -8.1, "upper_mark_eV": -6.8}, "Br 4p": {"electrons_per_atom": 5.7, "centre_eV": -1.45, "lower_mark_eV": -2.5, "upper_mark_eV": -0.3}, "F 2p": {"electrons_per_atom": 5.6, "centre_eV": -5.63, "lower_mark_eV": -8.5, "upper_mark_eV": -4.0}}, "shares_within_0.3_eV_of_the_valence_band_top_percent": {"Br 4p": 94, "Sr 4d": 5, "the rest": 1}, "shares_within_0.3_eV_of_the_conduction_band_bottom_percent": {"Sr 4d": 15, "F 2p": 1, "B 2p": 1, "Br 4p": 1, "the rest": 82}, "shares_of_the_highest_filled_state_percent": {"Br 4p": 94, "Sr 4d": 6}, "shares_of_the_lowest_empty_state_percent": {"Sr 4d": 7, "the rest": 92}}, "ground_state": {"method": "r²SCAN", "program": "our DFT code", "energy_above_hull_meV_per_atom": 14, "magnetic_order": "none"}, "notes_on_the_results": {"notes": ["The rest of the states lies in shells that aren't named, such as most elements' outer s, or in no orbital, as between the atoms. At the conduction-band bottom it is so large that the named shells are a poor description. Most metals' empty p shells aren't projected on, so their neighbours' counts and shares take in part of that weight.", "The remaining notes are on the crystal's structure and ground state.", "The crystal's relaxation moved far from the starting structure."]}, "run_times": {"this_property": ["Our DFT code, r²SCAN single point with density of states, 2 runs (14 atoms, 90 k-points, 792-point k-mesh for the density of states): 33 to 58 s each on 16 vCPUs (Intel Xeon).", "Of these, the runs added for the analysis of the shells (methods run: r²SCAN) used 15 vCPU-minutes.", "Of these, the runs added for the analysis of the band edges (methods run: r²SCAN) used 8.8 vCPU-minutes.", "A calculation may also rest on runs that weren't added for it."]}}